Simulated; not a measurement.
{"formula": "PdPt3Cu2", "space_group": "P-3m1", "property": "magnetic ground state among collinear orders", "method": {"name": "r²SCAN", "program": "dft", "known_error": "On metals with no moment on V to Ni or in an f shell in our tests, it told rightly whether a magnet has a net moment or is an antiferromagnet in 4 of 7, gave moments to 7 of 18 that have no magnetic order, and made weak magnets' moments several times too large. Its competing phases and elements may have used any of our builds. Put on one zero, their energies agreed within 0.13 meV per atom in nine of ten, but about one magnetic run in fifty ended in another state."}, "notes": ["The moments are spins alone, and a site's is that within a sphere whose radius is about 0.4 of its atom's shortest bond.", "A label such as Pt2 counts that element's sites, in the structure's order.", "The values with spin–orbit coupling rest on a further run, with no atom moved and the spins started along c. All the others leave it out."], "caution": "Some of these results are doubtful; see the notes after them.", "structure": {"cell": {"a": 2.727, "c": 13.155}, "sites": [["Pd", "1a", 0, 0, 0], ["Pt", "1b", 0, 0, 0.5], ["Pt", "2d", "1/3", "2/3", 0.1785], ["Cu", "2d", "1/3", "2/3", 0.6614]], "relaxed_in": "r²SCAN", "starting_structure": "a calculated one from the Open Quantum Materials Database"}, "values": {"magnetic_order": "ferromagnetic", "kind_of_order_is_decided_in_this_method": false, "net_moment_μB_per_formula_unit": 0.54, "magnetisation_T": 0.074, "site_moments_μB": {"Pd": 0.34, "Pt2": 0.09}, "spin_polarisation_at_fermi_level_percent": -23, "with_spin_orbit": {"sizes_of_spin_moments_μB": {"Pd": 0.3}, "net_spin_moment_μB_per_formula_unit": 0.47}, "without_it_on_the_same_k_points": {"sizes_of_spin_moments_μB": {"Pd": 0.33}, "net_spin_moment_μB_per_formula_unit": 0.56}, "list_of_orders": [{"order": "parallel spins", "energy_meV_per_magnetic_atom": 0}, {"order": "spins opposed in all of the Pd–Pd pairs at 13.13 Å", "energy_meV_per_magnetic_atom": 2.3}, {"order": "no moments", "energy_meV_per_magnetic_atom": 21}]}, "ground_state": {"method": "r²SCAN", "program": "dft", "energy_above_hull_meV_per_atom": 7}, "notes_on_the_results": {"notes": ["By their coarse meshes of k-points, the list's energies can be several meV off.", "The polarisation is averaged over about 0.1 eV, and is negative since it favours the minority spin.", "The magnetic order is undecided, since the lowest states are too close to rank with confidence. One of them has opposed spins and no net moment, and the values are for another. DFT often gives a metal weak moments that the real one lacks, so this one's may not be real.", "This is the lowest state found from six collinear starts. The list's distances and energies, per Pd, are from rougher runs with fewer k-points, on the structure relaxed from parallel spins. With the two compared states relaxed and with the full k-points, the best other state lies 0.4 meV per Pd higher."]}}